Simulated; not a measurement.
{"series": "Ions by the loss of NH2 from CoFₙ(NH2), in the gas", "what_changes": "the number of F ligands, n", "about": "These values are gathered from the members' own records, and the series may have further members that aren't given here. A pair of members is compared in the methods that have both. The methods disagree on it if two put it in opposite orders, each by more than any stated margin, and it's otherwise too close to tell if one is within that margin. Signs are counted likewise. A percentage is null where the mean size is within the margin. Agreement between methods doesn't show that they're right.", "quantities": [{"quantity": "the threshold at 0 K of dissociative attachment, with the electron on what is lost, in eV", "methods_and_checks": ["A threshold is the least energy that an electron has to bring for the parts at rest, with no barrier or resonance calculated, and a negative one means that the step gives out energy. Single points in PySCF, in a triple-zeta basis with diffuse functions (quadruple zeta for CCSD(T)), on ωB97X-D3(BJ) structures, with a shared spin–orbit shift and, unless the value is vertical, zero-point energy. A member may never have been made. Each ion has the lowest form that any start reached. Other isomers weren't searched for, and may lie lower. Thresholds of attachment aren't checked against measurements."], "members": [{"member": "e⁻ + Co(NH2) → Co + NH2⁻", "note": "In ωB97M-V, Co(NH2) is a mixture of spins (⟨S²⟩ is 2.20, against 2.00 for a pure triplet), and no energy is corrected for that.", "ωB97M-V": 2.32, "PBE0-D3(BJ)": 2.17, "r²SCAN-D4": 2.24, "B2GP-PLYP-D3(BJ)": 1.66, "CCSD(T)": 2.24}, {"member": "e⁻ + CoF(NH2) → CoF + NH2⁻", "note": "The methods disagree on the spin of CoF: the quintet is lower in B2GP-PLYP-D3(BJ), by up to 0.10 eV. The relaxed CoF is taken as the triplet in every method. In r²SCAN-D4, CoF(NH2) slid away from the electronic state that it started in. Its own record has more doubts.", "ωB97M-V": 2.77, "PBE0-D3(BJ)": 2.99, "r²SCAN-D4": 3.05, "B2GP-PLYP-D3(BJ)": 3.03, "CCSD(T)": 2.98}, {"member": "e⁻ + CoF2(NH2) → CoF2 + NH2⁻", "ωB97M-V": 0.84, "PBE0-D3(BJ)": 1.12, "r²SCAN-D4": 1.62, "B2GP-PLYP-D3(BJ)": 0.75, "CCSD(T)": 1.0}], "agreement": {"margin": 0.05, "all methods": {"on_each_member's_sign": {"agree": 3, "disagree": 0}, "on_each_pair's_order": {"agree": 3, "disagree": 0}}, "PBE0-D3(BJ) against ωB97M-V": {"on_each_member's_sign": {"agree": 3, "disagree": 0}, "on_each_pair's_order": {"agree": 3, "disagree": 0}, "mean_difference": 0.117, "mean_absolute_difference_as_percent_of_the_mean_size": 11.0, "mean_absolute_difference_in_changes_between_members_as_percent_of_their_mean_size": 22.3}, "r²SCAN-D4 against ωB97M-V": {"on_each_member's_sign": {"agree": 3, "disagree": 0}, "on_each_pair's_order": {"agree": 3, "disagree": 0}, "mean_difference": 0.327, "mean_absolute_difference_as_percent_of_the_mean_size": 19.2, "mean_absolute_difference_in_changes_between_members_as_percent_of_their_mean_size": 44.6}, "B2GP-PLYP-D3(BJ) against ωB97M-V": {"on_each_member's_sign": {"agree": 3, "disagree": 0}, "on_each_pair's_order": {"agree": 3, "disagree": 0}, "mean_difference": -0.163, "mean_absolute_difference_as_percent_of_the_mean_size": 17.0, "mean_absolute_difference_in_changes_between_members_as_percent_of_their_mean_size": 47.7}, "CCSD(T) against ωB97M-V": {"on_each_member's_sign": {"agree": 3, "disagree": 0}, "on_each_pair's_order": {"agree": 3, "disagree": 0}, "mean_difference": 0.0967, "mean_absolute_difference_as_percent_of_the_mean_size": 7.6, "mean_absolute_difference_in_changes_between_members_as_percent_of_their_mean_size": 15.0}}}, {"quantity": "the threshold at 0 K of dissociative ionisation, in eV", "methods_and_checks": ["A threshold is the least energy that an electron has to bring for the parts at rest, with no barrier or resonance calculated, and a negative one means that the step gives out energy. Single points in PySCF, in a triple-zeta basis with diffuse functions (quadruple zeta for CCSD(T)), on ωB97X-D3(BJ) structures, with a shared spin–orbit shift and, unless the value is vertical, zero-point energy. A member may never have been made. Each ion has the lowest form that any start reached. Other isomers weren't searched for, and may lie lower. The check that follows covers only the members that are marked as within it. On 16 measured thresholds of dissociative ionisation (of halomethanes, three hydrides and three carbonyls), ωB97M-V is off by a mean of 0.25 eV (2.1%), which passes the limit of 3% that was set beforehand, as do its trends."], "members": [{"member": "e⁻ + Co(NH2) → Co⁺ + NH2 + 2 e⁻", "note": "In ωB97M-V, Co(NH2) is a mixture of spins (⟨S²⟩ is 2.20, against 2.00 for a pure triplet), and no energy is corrected for that.", "ωB97M-V": 10.24, "PBE0-D3(BJ)": 10.33, "r²SCAN-D4": 10.76, "B2GP-PLYP-D3(BJ)": 9.72, "CCSD(T)": 10.36}, {"member": "e⁻ + CoF(NH2) → CoF⁺ + NH2 + 2 e⁻", "note": "In r²SCAN-D4, CoF(NH2) slid away from the electronic state that it started in.", "ωB97M-V": 12.15, "PBE0-D3(BJ)": 12.16, "r²SCAN-D4": 12.38, "B2GP-PLYP-D3(BJ)": 12.15, "CCSD(T)": 12.27}, {"member": "e⁻ + CoF2(NH2) → CoF2⁺ + NH2 + 2 e⁻", "ωB97M-V": 12.76, "PBE0-D3(BJ)": 12.68, "r²SCAN-D4": 12.67, "B2GP-PLYP-D3(BJ)": 12.73, "CCSD(T)": 12.88}], "agreement": {"margin": 0.05, "all methods": {"on_each_member's_sign": {"agree": 3, "disagree": 0}, "on_each_pair's_order": {"agree": 3, "disagree": 0}}, "PBE0-D3(BJ) against ωB97M-V": {"on_each_member's_sign": {"agree": 3, "disagree": 0}, "on_each_pair's_order": {"agree": 3, "disagree": 0}, "mean_difference": 0.00667, "mean_absolute_difference_as_percent_of_the_mean_size": 0.5, "mean_absolute_difference_in_changes_between_members_as_percent_of_their_mean_size": 6.7}, "r²SCAN-D4 against ωB97M-V": {"on_each_member's_sign": {"agree": 3, "disagree": 0}, "on_each_pair's_order": {"agree": 3, "disagree": 0}, "mean_difference": 0.22, "mean_absolute_difference_as_percent_of_the_mean_size": 2.4, "mean_absolute_difference_in_changes_between_members_as_percent_of_their_mean_size": 24.2}, "B2GP-PLYP-D3(BJ) against ωB97M-V": {"on_each_member's_sign": {"agree": 3, "disagree": 0}, "on_each_pair's_order": {"agree": 3, "disagree": 0}, "mean_difference": -0.183, "mean_absolute_difference_as_percent_of_the_mean_size": 1.6, "mean_absolute_difference_in_changes_between_members_as_percent_of_their_mean_size": 20.6}, "CCSD(T) against ωB97M-V": {"on_each_member's_sign": {"agree": 3, "disagree": 0}, "on_each_pair's_order": {"agree": 3, "disagree": 0}, "mean_difference": 0.12, "mean_absolute_difference_as_percent_of_the_mean_size": 1.0, "mean_absolute_difference_in_changes_between_members_as_percent_of_their_mean_size": 0.0}}}, {"quantity": "the threshold at 0 K of dissociative attachment, with the electron on what remains, in eV", "methods_and_checks": ["A threshold is the least energy that an electron has to bring for the parts at rest, with no barrier or resonance calculated, and a negative one means that the step gives out energy. Single points in PySCF, in a triple-zeta basis with diffuse functions (quadruple zeta for CCSD(T)), on ωB97X-D3(BJ) structures, with a shared spin–orbit shift and, unless the value is vertical, zero-point energy. A member may never have been made. Each ion has the lowest form that any start reached. Other isomers weren't searched for, and may lie lower. Thresholds of attachment aren't checked against measurements."], "members": [{"member": "e⁻ + Co(NH2) → Co⁻ + NH2", "note": "In ωB97M-V, Co(NH2) is a mixture of spins (⟨S²⟩ is 2.20, against 2.00 for a pure triplet), and no energy is corrected for that.", "ωB97M-V": 1.99, "PBE0-D3(BJ)": 1.84, "r²SCAN-D4": 1.87, "B2GP-PLYP-D3(BJ)": 1.44, "CCSD(T)": 1.89}, {"member": "e⁻ + CoF(NH2) → CoF⁻ + NH2", "note": "In r²SCAN-D4, CoF(NH2) slid away from the electronic state that it started in.", "ωB97M-V": 2.03, "PBE0-D3(BJ)": 2.05, "r²SCAN-D4": 2.05, "B2GP-PLYP-D3(BJ)": 2.1, "CCSD(T)": 2.11}, {"member": "e⁻ + CoF2(NH2) → CoF2⁻ + NH2", "note": "In the reference determinant of CCSD(T), CoF2⁻ is a mixture of spins (⟨S²⟩ is 2.35, against 2.00 for a pure triplet), which makes CCSD(T) and B2GP-PLYP-D3(BJ) less sure.", "ωB97M-V": -0.44, "PBE0-D3(BJ)": -0.18, "r²SCAN-D4": 0.05, "B2GP-PLYP-D3(BJ)": -0.28, "CCSD(T)": -0.17}], "agreement": {"margin": 0.05, "all methods": {"on_each_member's_sign": {"agree": 2, "disagree": 0, "too_close_to_tell": 1}, "on_each_pair's_order": {"agree": 2, "disagree": 0, "too_close_to_tell": 1}}, "PBE0-D3(BJ) against ωB97M-V": {"on_each_member's_sign": {"agree": 3, "disagree": 0}, "on_each_pair's_order": {"agree": 2, "disagree": 0, "too_close_to_tell": 1}, "mean_difference": 0.0433, "mean_absolute_difference_as_percent_of_the_mean_size": 9.6, "mean_absolute_difference_in_changes_between_members_as_percent_of_their_mean_size": 16.6}, "r²SCAN-D4 against ωB97M-V": {"on_each_member's_sign": {"agree": 2, "disagree": 0, "too_close_to_tell": 1}, "on_each_pair's_order": {"agree": 2, "disagree": 0, "too_close_to_tell": 1}, "mean_difference": 0.13, "mean_absolute_difference_as_percent_of_the_mean_size": 14.1, "mean_absolute_difference_in_changes_between_members_as_percent_of_their_mean_size": 24.7}, "B2GP-PLYP-D3(BJ) against ωB97M-V": {"on_each_member's_sign": {"agree": 3, "disagree": 0}, "on_each_pair's_order": {"agree": 2, "disagree": 0, "too_close_to_tell": 1}, "mean_difference": -0.107, "mean_absolute_difference_as_percent_of_the_mean_size": 17.5, "mean_absolute_difference_in_changes_between_members_as_percent_of_their_mean_size": 28.7}, "CCSD(T) against ωB97M-V": {"on_each_member's_sign": {"agree": 3, "disagree": 0}, "on_each_pair's_order": {"agree": 2, "disagree": 0, "too_close_to_tell": 1}, "mean_difference": 0.0833, "mean_absolute_difference_as_percent_of_the_mean_size": 10.1, "mean_absolute_difference_in_changes_between_members_as_percent_of_their_mean_size": 15.0}}}]}